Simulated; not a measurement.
{"reaction": "AlMe2(NH2) → AlMe2 + NH2", "what": "Loss of NH2 from amidodimethylaluminium as a radical, in the gas", "ligands": {"Me": "methyl", "NH2": "amido"}, "about": "Each species is calculated as one uncharged molecule in vacuum, in its lowest form found, whatever its form in a real solid, liquid or vapour. Molecules are chosen to fill series, and some have never been made.", "series": ["Loss of NH2 from MMe2(NH2) as a radical, in the gas", "Loss of X from AlMe2X as a radical, in the gas", "Loss of NH2 from Al(NH2)Z2 as a radical, in the gas", "Loss of NH2 from Al(NH2)ₙMe₃₋ₙ as a radical, in the gas"], "method": {"program": "The DFT code, in Gaussian basis sets, with all electrons and scalar relativity (X2C).", "structures": "Shapes, conformers and spins were searched with the learned potential OrbMol-v2. The lowest few of each spin were then relaxed in PBE0-D3(BJ), which also gave the harmonic vibrations. That used x2c-TZVPPall on C and H, and the energies' basis on other atoms.", "energies": "Single points on those structures, each with a search for lower electronic states, in x2c-TZVPPall (quadruple zeta from K on) with added diffuse functions, and with no counterpoise correction. Open shells are unrestricted, and so is a singlet where that lowers it. Each species has the spin that is lowest in ωB97M-V, which is the main method. ωB97M(2) is a double hybrid.", "CCSD(T)": "On restricted Hartree–Fock orbitals, in x2c-TZVPPall, plus MP2's change on going to x2c-QZVPPall with added diffuse functions. Hf to Hg instead have cc-pwCVTZ-PP and cc-pwCVQZ-PP, with core potentials. The valence is correlated, with any shells just under it, and the rest is frozen. It isn't extrapolated to a complete basis.", "thermal_terms": "An ideal gas at 1 bar, of rigid rotors with PBE0-D3(BJ)'s unscaled harmonic vibrations. The entropy of modes under about 100 cm⁻¹ is damped by Grimme's formula. Only one conformer counts, so entropies and free energies of floppy molecules are rough. All the methods share these terms, and the spin–orbit shift.", "charges_and_bond_orders": "Intrinsic charges and spin populations come from the DFT code's own form of intrinsic atomic orbitals, and bond orders are Wiberg–Mayer indices in similar orbitals.", "spin_orbit_coupling": "Only degenerate radicals' first-order lowering is counted, from their PBE0 orbitals, or for a free atom from the DFT code's built-in PBE atom."}, "check_against_measurements": "This reaction counts as unchecked, as the check had too few cases like it. On 36 measured main-group bond enthalpies (nearly all to H, halogens or alkyls, and none of them to Ga or In), ωB97M-V is off by a mean of 10 kJ/mol (3.1%), and passes the marks that were set beforehand.", "check_of_the_search": "Of 139 random reactions that were searched again, with 2.5 times the effort and other random starts, 0 of 263 species and 2 of 32 saddles came out over 4 kJ/mol lower. The largest fall in a barrier was 41 kJ/mol (13%). The reaction enthalpies moved by a mean of 0.1 kJ/mol (0.04%). That leaves out 1 whose repeat hadn't ended.", "products_less_reactants": {"enthalpy_at_298_K_kJ_per_mol": {"ωB97M-V": 467.2, "PBE0-D3(BJ)": 438.5, "r²SCAN-D4": 434.9, "ωB97M(2)": 464.1, "CCSD(T)": 458.5}, "agreement": "The 5 values agree on its sign. They span 32 kJ/mol, or 7% of ωB97M-V's.", "its_parts_kJ_per_mol": {"ωB97M-V electronic energy": 483.0, "spin–orbit shift": 0.0, "PBE0-D3(BJ) zero-point energy": -21.0, "heating to 298 K": 5.1}, "PBE0-D3(BJ)_entropy_at_298_K_J_per_mol_K": 162, "ωB97M-V_Gibbs_energy_at_1_bar_kJ_per_mol": {"298 K": 419, "500 K": 386, "700 K": 354}, "D3(BJ)_dispersion's_part_of_PBE0's_value_kJ_per_mol": 3.6}, "the_broken_bond_in_PBE0-D3(BJ)": {"ligand": "NH2", "distances_Å": {"Al–N": 1.774}, "bond_order": 0.97, "relaxed_force_constant_N_per_m": 379, "ligand's_intrinsic_charge_e": -0.4, "ligand's_Bader_charge_e": -0.82, "electronic_energy_to_part_the_unrelaxed_fragments_kJ_per_mol": 459, "their_relaxation_afterwards_kJ_per_mol": {"the rest": -2, "the ligand": -4}}, "ceilings_on_the_rate": {"method": "A rough ceiling, as no path was searched: the equilibrium constant, times the rate at which the two products would rejoin if every collision of hard spheres 5 Å across did so, and at most kT/h. A barrier to rejoining, a change of spin or the need to line up makes the real rate lower, perhaps by powers of ten. It's the forward rate alone, in the high-pressure limit, so a small molecule at a reactor's pressure can be far slower, and a surface far faster. The rates aren't checked against measurements, and an error of 10 kJ/mol changes one 8-fold at 300 °C. The methods share their entropies, whose error can be tenfold too, and isn't in the spread.", "200 °C": {"log10_of_the_rate_per_s": {"ωB97M-V": -33.1, "PBE0-D3(BJ)": -29.9, "r²SCAN-D4": -29.5, "ωB97M(2)": -32.7, "CCSD(T)": -32.1}, "spread_across_methods_in_powers_of_ten": 3.6, "in_ωB97M-V": {"set_by": "the products' parting", "ΔH_kJ_per_mol": 467, "log10_of_the_prefactor_of_exp(−ΔH/RT)_per_s": 18.5}}, "300 °C": {"log10_of_the_rate_per_s": {"ωB97M-V": -24.1, "PBE0-D3(BJ)": -21.5, "r²SCAN-D4": -21.2, "ωB97M(2)": -23.8, "CCSD(T)": -23.3}, "spread_across_methods_in_powers_of_ten": 2.9, "in_ωB97M-V": {"set_by": "the products' parting", "ΔH_kJ_per_mol": 466, "log10_of_the_prefactor_of_exp(−ΔH/RT)_per_s": 18.4}}, "400 °C": {"log10_of_the_rate_per_s": {"ωB97M-V": -17.8, "PBE0-D3(BJ)": -15.6, "r²SCAN-D4": -15.3, "ωB97M(2)": -17.6, "CCSD(T)": -17.2}, "spread_across_methods_in_powers_of_ten": 2.5, "in_ωB97M-V": {"set_by": "the products' parting", "ΔH_kJ_per_mol": 465, "log10_of_the_prefactor_of_exp(−ΔH/RT)_per_s": 18.2}}}, "species": [{"species": "AlMe2(NH2)", "name": "amidodimethylaluminium", "formula": "C2H8AlN", "spin": "singlet", "starts_relaxed": {"by the learned potential": 24, "by DFT, until clearly higher": 1}, "in_PBE0-D3(BJ)": {"bonds_to_the_centre": [{"ligand": "Me", "count": 2, "distances_Å": {"Al–C": 1.953}, "bond_order": 0.82, "relaxed_force_constant_N_per_m": 231, "ligand's_intrinsic_charge_e": -0.39}, {"ligand": "NH2", "count": 1, "distances_Å": {"Al–N": 1.774}, "bond_order": 0.97, "relaxed_force_constant_N_per_m": 379, "ligand's_intrinsic_charge_e": -0.4}], "angles_degrees": {"C–Al–C": [123], "C–Al–N": [118]}, "centre's_charge_e": {"intrinsic": 1.19, "Bader": 2.34}, "dipole_moment_D": 0.49, "highest_filled_level_eV": -7.24, "orbital_gap_eV": 6.79, "zero_point_energy_kJ_per_mol": 253.9, "entropy_at_298_K_J_per_mol_K": 344, "strongest_harmonic_infrared_bands_[cm⁻¹,km/mol]": [[419, 156], [757, 184], [838, 182], [1221, 59], [1567, 54]], "atoms_Å": "Al 0.000 0.000 0.000; C -0.128 -1.938 0.197; H -0.367 -2.213 1.229; H -0.928 -2.350 -0.425; H 0.798 -2.453 -0.071; C -1.532 1.200 0.164; H -1.250 2.255 0.125; H -2.255 1.025 -0.638; H -2.068 1.035 1.103; N 1.590 0.707 -0.344; H 2.445 0.187 -0.453; H 1.775 1.691 -0.452"}}, {"species": "AlMe2", "name": "dimethylaluminium", "formula": "C2H6Al", "spin": "doublet", "⟨S²⟩_in_ωB97M-V": 0.751, "starts_relaxed": {"by the learned potential": 16, "by DFT, until clearly higher": 1}, "in_PBE0-D3(BJ)": {"bonds_to_the_centre": [{"ligand": "Me", "count": 2, "distances_Å": {"Al–C": 1.969}, "bond_order": 0.87, "relaxed_force_constant_N_per_m": 207, "ligand's_intrinsic_charge_e": -0.38}], "angles_degrees": {"C–Al–C": [118]}, "centre's_charge_e": {"intrinsic": 0.76, "Bader": 1.49}, "centre's_intrinsic_spin_population": 0.82, "dipole_moment_D": 0.43, "highest_filled_level_eV": -4.98, "orbital_gap_eV": 3.22, "zero_point_energy_kJ_per_mol": 182.5, "entropy_at_298_K_J_per_mol_K": 312, "strongest_harmonic_infrared_bands_[cm⁻¹,km/mol]": [[672, 60], [738, 74], [1185, 15], [3021, 20], [3096, 20]], "atoms_Å": "Al 0.000 0.000 0.000; C 1.318 0.238 1.444; H 0.907 0.658 2.362; H 1.767 -0.732 1.685; H 2.128 0.891 1.100; C 0.656 -0.666 -1.733; H 1.182 -1.616 -1.586; H -0.125 -0.820 -2.479; H 1.383 0.043 -2.143"}}, {"species": "NH2", "name": "aminyl radical", "formula": "H2N", "smiles": "[NH2]", "spin": "doublet", "⟨S²⟩_in_ωB97M-V": 0.753}], "run_times": ["search over shapes, conformers and spins, with the learned potential OrbMol-v2, 3 runs (3 to 12 atoms): 13 to 128 s each on 4 vCPUs (AMD EPYC).", "PBE0-D3(BJ) relaxations and vibrations, in the DFT code, 3 runs (3 to 12 atoms): 11 to 30 s each on 4 vCPUs (AMD EPYC).", "single points in four functionals, with PBE0's charges and bond orders, in the DFT code, 3 runs (3 to 12 atoms): 13 to 47 s each on 4 vCPUs (AMD EPYC).", "CCSD(T) in a triple-zeta basis, and MP2 in a quadruple-zeta one, in the DFT code, 2 runs (9 to 12 atoms): 18 s each on 8 vCPUs (AMD EPYC).", "CCSD(T) in a triple-zeta basis, and MP2 in a quadruple-zeta one, in the DFT code (3 atoms): 6 s on 4 vCPUs (AMD EPYC).", "PBE0-D3(BJ) single points of the two unrelaxed fragments, in the DFT code (9 atoms): 7 s on 4 vCPUs (AMD EPYC)."]}